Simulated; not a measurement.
{"material": "P-3m1 PtSe₂(0001) on F-43m BAs(110)", "family": "metals on semiconductors and insulators", "design": {"substrate": "BAs", "film": "PtSe2", "fit": 1}, "method": "One abrupt interface between two stoichiometric slabs in vacuum, at 0 K, with the film strained to the substrate. Indices are on the axes of each space group's standard setting. Each crystal was relaxed beforehand in r²SCAN+rVV10 in VASP. The learned potential PET-MAD ranked its faces and endings, and with D3 chose the arrangement, and but for magnetic metals and some other magnets set the film's thinning and inner displacements and each slab's far face, which DFT holds as they are. r²SCAN+rVV10 in our DFT code (PAW, 480 eV, dipole correction) relaxed up to 6 Å on each side of the interface, and the same atoms of each slab alone, for up to three pairs of endings. The values are those of the pair with the highest work of separation less the cost of its two cuts, which is the potential's less what the bare slabs gain in DFT. Band edges are those of the unstrained bulk crystals in HSE06, plus any spin–orbit shift from r²SCAN in VASP, lined up by the atoms' potentials in each slab's middle, and followed to the interface along any field there.", "check_against_measurements": {"summary": "The barriers were compared with published measurements on 249 pairs, whatever face was measured and with a pair's two barriers related by its measured gap, and were 0.45 eV off for electrons and 0.53 for holes (root mean square), with the largest misses on wide gaps. Their differences between two substrates under one metal beat predicting none, though for electrons only narrowly without the gaps of over 5 eV, but those between two metals on one substrate didn't: they were 0.44 eV off against 0.38, though 70% of those measured at 0.2 eV or more had the right sign. The works were compared with those of 62 pairs, mostly from liquid drops on ceramics or glass and then raised by 28% (the median by which the solid metals' calculated surface energies exceed their liquids' measured surface tensions), and were 0.76 J/m² too high on average, most of all on nitrides, SiC and diamond, and their differences were worse than predicting none (1.04 against 0.54 J/m²). The dipole is unchecked. Where two metals' barriers were calculated to differ by 0.65 eV or more, the measured difference was typically a third of that, so a ranking of metals is the calculation's, and may not hold in real contacts. The 25 electron barriers that were calculated at 0.6 eV or less, with 1.5 eV or more for holes, were 0.5 eV too low on average. About a fifth of the library was added after this comparison: most of its magnets, ordered alloys and semimetals, every crystal of over 24 atoms, and those with Pr, Nd or a noble gas. Eleven electron barriers with those metals, seven of them Cr's, were then 0.77 eV off, or 0.43 without Cr on BN, which was 2.2 eV too low. Three more were stopped unfinished.", "properties": {"electron barrier": {"bar": "missed, with an error in a change of substrate of 0.63 eV, against a bar of 0.40 and 1.31 for predicting no change", "least_change_taken_as_resolved": "0.65 eV"}, "hole barrier": {"bar": "missed, with an error in a change of substrate of 0.80 eV, against a bar of 0.40 and 1.71 for predicting no change", "least_change_taken_as_resolved": "0.8 eV"}}, "failed": {"a barrier's change between two metals on one substrate": "an error of 0.44 eV, against a bar of 0.40 and 0.38 for predicting no change", "work of separation": "an error in a change of 1.04 J/m², against a bar of 0.45 and 0.54 for predicting no change"}}, "known_limit": "Against measurements of liquid metals on crystals with a gap, this method's works of separation did worse than predicting no change. They are those of ideal, clean faces, and can be many times the measured ones, above all on diamond, SiC and nitrides. Our DFT code often warns that a k-mesh, which is shifted off Γ, lacks the crystal's symmetry. For 107 bulk crystals with that warning, the HSE06 gaps were within 0.1 eV of VASP's. Its effect on the slabs is untested.", "warnings": ["Nothing tests how far the two crystals would react in time, or whether this interface could be grown. Other faces, endings or oxygen contents can give very different values."], "caution": "Some of these results are doubtful; see the notes after them.", "substrate": {"formula": "BAs", "space_group": "F-43m", "lattice_lengths_A": [4.78, 4.78, 4.78], "face": "(110)", "cells_in_the_ending": 1, "outer_planes_before_relaxing": "BAs, BAs at 1.7 Å", "on_the_relaxed_bare_face": "each element's outermost atom lies at a depth of 0.0 Å for As and 0.5 Å for B", "hse06_gap_eV": 1.75, "r2scan_rvv10_gap_without_spin_orbit_coupling_eV": 1.34, "spin_orbit_coupling_included": true, "bare_ionisation_energy_eV": 5.45, "bare_electron_affinity_eV": 3.69}, "film": {"formula": "PtSe2", "space_group": "P-3m1", "lattice_lengths_A": [3.73, 3.73, 5.346], "face": "(0001)", "cells_in_the_ending": 1, "outer_planes_before_relaxing": "Se, Pt at 1.3 Å, Se at 2.6 Å", "on_the_relaxed_bare_face": "each element's outermost atom lies at a depth of 0.0 Å for Se and 1.2 Å for Pt", "note": "The lattice lengths are the unstrained crystal's, and the bare levels the strained film's.", "bare_work_function_eV": 5.03}, "fit": "5 cells of PtSe₂(0001) on 4 of BAs(110), with [1-100] along [1-10], in 64.6 Å² and 157 atoms; the film is strained by +4.6% and +2.5% in the plane and −5.3% along its normal", "values": {"electron_barrier_eV": 1.33, "hole_barrier_eV": 0.42, "work_of_separation_J_per_m2": 0.34, "shortest_distance_across_A": 2.14, "interface_dipole_eV": -0.0}, "standard_errors": {}, "definitions": {"electron_barrier_eV": "The substrate's conduction edge less the Fermi level.", "hole_barrier_eV": "The Fermi level less the substrate's valence edge.", "work_of_separation_J_per_m2": "The energy to part the interface into two relaxed slabs, with the film still strained.", "shortest_distance_across_A": "The shortest distance between an atom of the substrate and one of the film.", "interface_dipole_eV": "How far joining raises the film's levels against the substrate's, from where a common vacuum level puts them."}, "search": ["the learned potential PET-MAD, with D3's dispersion, relaxed 32 placings, and has a work of separation of 0.37 J/m² for this one", "BAs ends, before relaxing and in one cell of its face, in BAs, BAs at 1.7 Å", "PtSe₂ ends, before relaxing and in one cell of its face, in Se, Pt at 1.3 Å, Se at 2.6 Å"], "other_endings": [], "bonding": "shortest distance across 2.14 Å (Se–B, the film's atom first); contacts within 1.17 times their covalent radii and 0.7 Å of both atoms' shortest: Se–B 4.6 per nm² at 2.14–2.22 Å", "structure": {"cell_A": [[-6.761, 0.0, 0.0], [-3.38, -9.561, 0.0], [0.0, 0.0, 50.4]], "symbols": "B As B As B As B As B As B As B As B As B As B As B As B As B As B As B As B As B As B As B As B As B As B As B As B As B As B As B As B As B As B As B As B As B As B As B As B As B As B As B As B As B As B As B As B As B As B As B As B As B As B As B As B As B As B As B As B As Se Pt Se Se Pt Se Se Pt Se Se Pt Se Se Pt Se Se Pt Se Se Pt Se Se Pt Se Se Pt Se Se Pt Se Se Pt Se Se Pt Se Se Pt Se Se Pt Se Se Pt Se", "substrate_atoms": 112, "positions_from_the_learned_potential_A": [[-5.07, -2.66, 7.37], [-6.76, -3.66, 6.84], [-6.76, -0.0, 8.67], [-5.07, -1.17, 8.69], [-5.07, -2.4, 10.39], [-6.76, -3.59, 10.37], [-6.76, -4.78, 12.06], [-5.07, -1.2, 12.06], [-5.07, -2.39, 13.75], [-6.76, -3.59, 13.75], [-6.76, -4.78, 15.44], [-5.07, -1.2, 15.44], [-5.07, -2.39, 17.13], [-6.76, -3.59, 17.13], [-6.76, -0.0, 18.82], [-5.07, -1.2, 18.82], [-5.07, -2.39, 20.51], [-6.76, -3.59, 20.51], [-6.76, -4.78, 22.2], [-5.07, -1.2, 22.2], [-5.07, -2.39, 23.89], [-6.76, -3.59, 23.89], [-6.76, -4.78, 25.59], [-5.06, -1.22, 25.58], [-5.07, -2.41, 27.27], [-6.76, -3.56, 27.27], [-6.75, -4.73, 28.95], [-5.07, -1.2, 28.95], [-1.69, -2.66, 7.37], [-3.38, -3.66, 6.84], [-3.38, -0.0, 8.67], [-1.69, -1.17, 8.69], [-1.69, -2.4, 10.39], [-3.38, -3.59, 10.37], [-3.38, -4.78, 12.06], [-1.69, -1.2, 12.06], [-1.69, -2.39, 13.75], [-3.38, -3.59, 13.75], [-3.38, -4.78, 15.44], [-1.69, -1.2, 15.44], [-1.69, -2.39, 17.13], [-3.38, -3.59, 17.13], [-3.38, -0.0, 18.82], [-1.69, -1.2, 18.82], [-1.69, -2.39, 20.51], [-3.38, -3.59, 20.51], [-3.38, -4.78, 22.2], [-1.69, -1.2, 22.2], [-1.69, -2.39, 23.89], [-3.38, -3.59, 23.89], [-3.38, -4.77, 25.62], [-1.7, -1.21, 25.57], [-1.7, -2.42, 27.25], [-3.38, -3.62, 27.38], [-3.36, -5.03, 28.99], [-1.72, -1.18, 28.89], [-5.07, -7.44, 7.37], [-6.76, -8.44, 6.84], [-6.76, -4.79, 8.67], [-5.07, -5.95, 8.69], [-5.07, -7.18, 10.39], [-6.76, -8.37, 10.37], [-3.38, 0.0, 12.06], [-5.07, -5.98, 12.06], [-5.07, -7.17, 13.75], [-6.76, -8.37, 13.75], [-3.38, 0.0, 15.44], [-5.07, -5.98, 15.44], [-5.07, -7.17, 17.13], [-6.76, -8.37, 17.13], [-6.76, -4.78, 18.82], [-5.07, -5.98, 18.82], [-5.07, -7.17, 20.51], [-6.76, -8.37, 20.51], [-3.38, 0.0, 22.2], [-5.07, -5.98, 22.2], [-5.07, -7.17, 23.89], [-6.76, -8.37, 23.89], [-3.38, -0.02, 25.54], [-5.07, -5.96, 25.56], [-5.08, -7.17, 27.22], [-6.77, -8.31, 27.17], [-3.4, -0.18, 28.51], [-5.15, -6.02, 28.89], [-8.45, -7.44, 7.37], [-3.38, -8.44, 6.84], [-3.38, -4.79, 8.67], [-8.45, -5.95, 8.69], [-8.45, -7.18, 10.39], [-3.38, -8.37, 10.37], [0.0, 0.0, 12.06], [-8.45, -5.98, 12.06], [-8.45, -7.17, 13.75], [-3.38, -8.37, 13.75], [0.0, 0.0, 15.44], [-8.45, -5.98, 15.44], [-8.45, -7.17, 17.13], [-3.38, -8.37, 17.13], [-3.38, -4.78, 18.82], [-8.45, -5.98, 18.82], [-8.45, -7.17, 20.51], [-3.38, -8.37, 20.51], [0.0, 0.0, 22.2], [-8.45, -5.98, 22.2], [-8.45, -7.17, 23.89], [-3.38, -8.37, 23.89], [-6.76, -0.01, 25.61], [-8.46, -5.96, 25.56], [-8.44, -7.17, 27.21], [-3.38, -8.34, 27.31], [-0.01, -0.02, 28.98], [-8.36, -6.05, 28.91], [-5.74, -1.4, 43.56], [-7.98, -9.05, 42.32], [-3.46, -9.05, 41.1], [-5.68, -1.39, 38.48], [-7.93, -9.04, 37.25], [-3.42, -9.04, 36.02], [-5.65, -1.44, 33.59], [-7.9, -9.02, 32.37], [-3.38, -9.02, 31.08], [-2.36, -3.31, 43.56], [-1.22, -1.4, 42.32], [-3.46, -1.4, 41.1], [-2.3, -3.3, 38.48], [-1.17, -1.39, 37.25], [-3.42, -1.39, 36.02], [-2.18, -3.26, 33.57], [-1.15, -1.35, 32.4], [-3.38, -1.41, 31.25], [-9.12, -7.13, 43.56], [-7.98, -5.22, 42.32], [-3.46, -5.22, 41.1], [-9.06, -7.13, 38.48], [-7.93, -5.22, 37.25], [-3.42, -5.22, 36.02], [-8.98, -7.05, 33.58], [-7.83, -5.21, 32.29], [-3.32, -5.06, 31.14], [-5.74, -5.22, 43.56], [-4.6, -3.31, 42.32], [-6.84, -3.31, 41.1], [-5.68, -5.22, 38.48], [-4.55, -3.3, 37.25], [-6.8, -3.3, 36.02], [-5.65, -5.25, 33.56], [-4.5, -3.31, 32.38], [-6.69, -3.54, 30.8], [-5.74, -9.05, 43.56], [-4.6, -7.13, 42.32], [-6.84, -7.13, 41.1], [-5.68, -9.04, 38.48], [-4.55, -7.13, 37.25], [-6.8, -7.13, 36.02], [-5.7, -8.92, 33.55], [-4.53, -7.09, 32.3], [-6.76, -7.18, 31.05]], "relaxed_positions_A": [[-5.07, -2.66, 7.37], [-6.76, -3.66, 6.84], [-6.76, -0.0, 8.67], [-5.07, -1.17, 8.69], [-5.07, -2.4, 10.39], [-6.76, -3.59, 10.37], [-6.76, -4.78, 12.06], [-5.07, -1.2, 12.06], [-5.07, -2.39, 13.75], [-6.76, -3.59, 13.75], [-6.76, -4.78, 15.44], [-5.07, -1.2, 15.44], [-5.07, -2.39, 17.13], [-6.76, -3.59, 17.13], [-6.76, 0.0, 18.82], [-5.07, -1.2, 18.82], [-5.07, -2.39, 20.51], [-6.76, -3.59, 20.51], [-6.76, -4.78, 22.2], [-5.07, -1.2, 22.2], [-5.07, -2.39, 23.89], [-6.76, -3.59, 23.89], [-6.76, -4.78, 25.59], [-5.07, -1.21, 25.59], [-5.07, -2.41, 27.27], [-6.76, -3.58, 27.28], [-6.73, -4.74, 28.97], [-5.09, -1.23, 29.0], [-1.69, -2.66, 7.37], [-3.38, -3.66, 6.84], [-3.38, -0.0, 8.67], [-1.69, -1.17, 8.69], [-1.69, -2.4, 10.39], [-3.38, -3.59, 10.37], [-3.38, -4.78, 12.06], [-1.69, -1.2, 12.06], [-1.69, -2.39, 13.75], [-3.38, -3.59, 13.75], [-3.38, -4.78, 15.44], [-1.69, -1.2, 15.44], [-1.69, -2.39, 17.13], [-3.38, -3.59, 17.13], [-3.38, 0.0, 18.82], [-1.69, -1.2, 18.82], [-1.69, -2.39, 20.51], [-3.38, -3.59, 20.51], [-3.38, -4.78, 22.2], [-1.69, -1.2, 22.2], [-1.69, -2.39, 23.89], [-3.38, -3.59, 23.89], [-3.38, -4.77, 25.61], [-1.69, -1.21, 25.58], [-1.7, -2.42, 27.26], [-3.38, -3.61, 27.37], [-3.35, -5.02, 28.99], [-1.72, -1.21, 28.93], [-5.07, -7.44, 7.37], [-6.76, -8.44, 6.84], [-6.76, -4.79, 8.67], [-5.07, -5.95, 8.69], [-5.07, -7.18, 10.39], [-6.76, -8.37, 10.37], [-3.38, 0.0, 12.06], [-5.07, -5.98, 12.06], [-5.07, -7.17, 13.75], [-6.76, -8.37, 13.75], [-3.38, 0.0, 15.44], [-5.07, -5.98, 15.44], [-5.07, -7.17, 17.13], [-6.76, -8.37, 17.13], [-6.76, -4.78, 18.82], [-5.07, -5.98, 18.82], [-5.07, -7.17, 20.51], [-6.76, -8.37, 20.51], [-3.38, 0.0, 22.2], [-5.07, -5.98, 22.2], [-5.07, -7.17, 23.89], [-6.76, -8.37, 23.89], [-3.38, -0.03, 25.55], [-5.07, -5.96, 25.57], [-5.07, -7.17, 27.23], [-6.77, -8.32, 27.19], [-3.41, -0.22, 28.51], [-5.12, -6.04, 28.92], [-8.45, -7.44, 7.37], [-3.38, -8.44, 6.84], [-3.38, -4.79, 8.67], [-8.45, -5.95, 8.69], [-8.45, -7.18, 10.39], [-3.38, -8.37, 10.37], [0.0, 0.0, 12.06], [-8.45, -5.98, 12.06], [-8.45, -7.17, 13.75], [-3.38, -8.37, 13.75], [0.0, 0.0, 15.44], [-8.45, -5.98, 15.44], [-8.45, -7.17, 17.13], [-3.38, -8.37, 17.13], [-3.38, -4.78, 18.82], [-8.45, -5.98, 18.82], [-8.45, -7.17, 20.51], [-3.38, -8.37, 20.51], [0.0, 0.0, 22.2], [-8.45, -5.98, 22.2], [-8.45, -7.17, 23.89], [-3.38, -8.37, 23.89], [-6.76, -0.01, 25.61], [-8.46, -5.96, 25.57], [-8.44, -7.17, 27.23], [-3.38, -8.35, 27.31], [-0.02, -0.03, 28.98], [-8.36, -6.06, 28.94], [-5.71, -1.35, 43.56], [-7.95, -9.0, 42.33], [-3.43, -9.0, 41.11], [-5.65, -1.35, 38.48], [-7.9, -9.0, 37.25], [-3.39, -9.0, 36.02], [-5.64, -1.41, 33.63], [-7.89, -8.98, 32.43], [-3.36, -8.98, 31.11], [-2.33, -3.27, 43.56], [-1.19, -1.35, 42.33], [-3.43, -1.35, 41.11], [-2.27, -3.26, 38.48], [-1.14, -1.35, 37.25], [-3.39, -1.35, 36.02], [-2.12, -3.24, 33.63], [-1.12, -1.3, 32.51], [-3.31, -1.37, 31.36], [-9.09, -7.09, 43.56], [-7.95, -5.18, 42.33], [-3.43, -5.18, 41.11], [-9.03, -7.08, 38.48], [-7.9, -5.17, 37.25], [-3.39, -5.17, 36.02], [-8.98, -7.02, 33.62], [-7.81, -5.17, 32.32], [-3.29, -5.02, 31.16], [-5.71, -5.18, 43.56], [-4.57, -3.27, 42.33], [-6.81, -3.27, 41.11], [-5.65, -5.17, 38.48], [-4.52, -3.26, 37.25], [-6.77, -3.26, 36.02], [-5.64, -5.19, 33.59], [-4.46, -3.28, 32.42], [-6.68, -3.53, 30.73], [-5.71, -9.0, 43.56], [-4.57, -7.09, 42.33], [-6.81, -7.09, 41.11], [-5.65, -9.0, 38.48], [-4.52, -7.08, 37.25], [-6.77, -7.09, 36.02], [-5.69, -8.83, 33.64], [-4.51, -7.04, 32.35], [-6.74, -7.15, 31.11]], "largest_force_eV_per_A": 0.035}, "notes_on_the_results": {"warnings": ["Alone, the slab of BAs has states deep in its gap, as a face that isn't fully reconstructed does. Its bare levels, the dipole and the work may therefore be far from a real surface's, and so may the line-up where the crystals hardly bond.", "PtSe₂ has few states at its Fermi level, which its faces, strain or doping can therefore move, and it's calculated without spin–orbit coupling.", "The calculated cell of PtSe₂ differs in shape from its measured one by over 5%, so the fit and the strains may not be the real crystal's."]}, "run_times": ["structure search with the learned potential PET-MAD and D3 (157 atoms): 336 s on 16 vCPUs (AMD EPYC).", "r²SCAN+rVV10 potentials and edges of a bulk crystal in our DFT code (2 atoms): 4 s on 16 vCPUs (AMD EPYC).", "HSE06 band edges of a bulk crystal in our DFT code (2 atoms): 8 s on 16 vCPUs (Intel Xeon).", "r²SCAN+rVV10 relaxation of a slab in our DFT code, 3 runs (45 to 157 atoms): 53 to 882 s each on 16 vCPUs (AMD EPYC, Intel Xeon).", "r²SCAN+rVV10 single point of a slab in our DFT code (157 atoms): 501 s on 60 vCPUs (Intel Xeon).", "r²SCAN+rVV10 single point of a slab in our DFT code, 2 runs (45 to 112 atoms): 157 to 349 s each on 16 vCPUs (AMD EPYC, Intel Xeon)."]}